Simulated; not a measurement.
{"formula": "CdZnTe2", "space_group": "Cm", "property": "dielectric response", "method": {"name": "r²SCAN perturbation theory for the field, and r²SCAN+rVV10 finite displacements for the vibrations, at 0 K", "program": "dft", "known_error": "In our tests against measurements, in r²SCAN, electronic permittivities of main-group and closed-shell compounds were typically 4% too high (65 crystals), and static ones under 20 were 4% off (85, mostly measured at room temperature)."}, "notes": ["In our tests on crystals that have gaps under 1.5 eV and no Pb or Bi, the electronic permittivity was up to 40% off.", "The indices and the reflectance, at normal incidence, hold well below the gap and above the vibrations, and the polarisability is by Clausius and Mossotti's relation. A single permittivity is a mean over directions, and the single index and the reflectance follow from the mean electronic permittivity. The principal indices are listed lowest first, and the birefringence is their spread.", "Tensors have x along a and y in the plane of a and b, and a Born tensor is that of the atom at its site's listed position, with a row for each direction of the field. An element's sites are numbered in the structure's order.", "The listed frequencies are harmonic, at Γ and transverse, with each degenerate set given once. Stability away from Γ wasn't calculated.", "The static permittivity is for a cell that keeps its shape, so it leaves out any part from a piezoelectric strain.", "The values leave out spin–orbit coupling.", "The remaining notes are on the crystal's structure and ground state.", "The gap in r²SCAN+rVV10 is typically 20 to 30% too narrow, by our tests.", "With spin–orbit coupling a gap in r²SCAN+rVV10 is usually too narrow, so it needn't be nearer the real one than the gap without."], "caution": "Some of these results are doubtful; see the notes after them.", "structure": {"cell": {"a": 16.469, "b": 4.433, "c": 7.714, "beta": 117.39}, "sites": [["Cd", "2a", 0, 0, 0], ["Cd", "2a", 0.2414, 0, 0.9093], ["Zn", "2a", 0.4921, 0, 0.4873], ["Zn", "2a", 0.7496, 0, 0.4172], ["Te", "2a", 0.0501, 0, 0.6985], ["Te", "2a", 0.3097, 0, 0.3185], ["Te", "2a", 0.5676, 0, 0.248], ["Te", "2a", 0.8088, 0, 0.7966]], "relaxed_in": "r²SCAN+rVV10", "starting_structure": "a calculated one from the Alexandria database"}, "values": {"static_permittivity": 10.2, "electronic_permittivity": 7.52, "ionic_permittivity": 2.71, "refractive_index": 2.74, "principal_refractive_indices": [2.729, 2.737, 2.759], "birefringence": 0.03, "reflectance_below_the_gap": 0.217, "electronic_polarisability_Å3_per_formula_unit": 20.4, "static_permittivity_tensor": [[10.5, 0, 0.2], [0, 10.1, 0], [0.2, 0, 10.1]], "electronic_permittivity_tensor": [[7.57, 0, 0.06], [0, 7.45, 0], [0.06, 0, 7.53]], "born_charges_e": [{"site": "Cd1", "mean": 2.13, "tensor": [[2.06, 0, 0.08], [0, 2.0, 0], [0.13, 0, 2.32]]}, {"site": "Cd2", "mean": 2.11, "tensor": [[2.13, 0, 0.07], [0, 1.99, 0], [0.03, 0, 2.22]]}, {"site": "Zn1", "mean": 2.03, "tensor": [[2.22, 0, 0.02], [0, 2.1, 0], [-0.01, 0, 1.78]]}, {"site": "Zn2", "mean": 2.05, "tensor": [[2.13, 0, 0.04], [0, 2.08, 0], [0.08, 0, 1.93]]}, {"site": "Te1", "mean": -2.07, "tensor": [[-1.96, 0, -0.11], [0, -2.15, 0], [-0.09, 0, -2.09]]}, {"site": "Te2", "mean": -2.08, "tensor": [[-2.14, 0, -0.07], [0, -2.16, 0], [-0.13, 0, -1.93]]}, {"site": "Te3", "mean": -2.09, "tensor": [[-2.32, 0, -0.01], [0, -1.94, 0], [-0.02, 0, -2.02]]}, {"site": "Te4", "mean": -2.09, "tensor": [[-2.12, 0, -0.02], [0, -1.92, 0], [0.02, 0, -2.21]]}], "infrared_active_frequencies_cm-1": [27, 32, 41, 42, 43, 46, 120, 126, 128, 145, 147, 150, 152, 153, 157, 159, 166, 169, 170, 170, 178], "permittivity_that_each_adds": [0.0, 0.0, 0.02, 0.02, 0.01, 0.0, 0.0, 0.06, 0.01, 0.21, 0.15, 0.36, 0.21, 0.23, 0.1, 0.2, 0.2, 0.1, 0.23, 0.3, 0.29], "other_optical_frequencies_cm-1": [], "highest_polar_longitudinal_frequency_cm-1": 193}, "ground_state": {"method": "r²SCAN+rVV10", "program": "dft", "energy_above_hull_meV_per_atom": 19, "magnetic_order": "none"}, "notes_on_the_results": {"notes": ["The least direct gap is only 1.41 eV in r²SCAN, whose gaps are usually too narrow, so the electronic permittivity and the figures that follow from it may be too large. In our tests r²SCAN's ε∞ was 7% above measurement in GaAs, but 29% in Cu₂O, whose band edge has d states.", "Of the 2.71 that the ions add to the mean permittivity, 0.36 comes from the vibration at 150 cm⁻¹ (kinetic energy 57% Te and 41% Cd), 0.30 from that at 170 cm⁻¹ (62% Zn and 38% Te) and 0.29 from that at 178 cm⁻¹ (72% Zn and 28% Te). The lowest vibration that adds 0.1 or more is at 145 cm⁻¹ (58% Te and 42% Cd), and adds 0.21. The polar vibrations' mean frequency, weighted by what each adds and taken over inverse squares, is 158 cm⁻¹. That leaves out those under 126 cm⁻¹, which together add only 0.05.", "The lowest optical vibration's kinetic energy is 51% Cd and 47% Te, and the highest one's 72% Zn and 28% Te.", "The remaining notes are on the crystal's structure and ground state.", "Another structure of this formula, one from the Materials Project in space group I-42d, lies 15 meV per atom below the crystal."]}, "run_times": {"this_property": ["r²SCAN+rVV10 finite-difference Γ-point phonons with their ground state (8 atoms, 96 k-points): 2.4 min on 16 vCPUs (AMD EPYC).", "r²SCAN DFPT permittivity and Born charges with their ground state (8 atoms, 96 k-points, 450-point k-mesh for the density and further k-points of its own for the field's response): 2.1 min on 16 vCPUs (AMD EPYC).", "Together these used 73 vCPU-minutes."]}}